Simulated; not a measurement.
{"series": "Adatoms at a close-packed step of Mo(110)", "what_changes": "the adatom", "about": "These values are gathered from the members' own records, and the series may have further members that aren't given here. A pair of members is compared in the methods that have both. The methods disagree on it if two put it in opposite orders, each by more than any stated margin, and it's otherwise too close to tell if one is within that margin. Signs are counted likewise. A percentage is null where the mean size is within the margin. Agreement between methods doesn't show that they're right.", "quantities": [{"quantity": "barrier for hopping along the step's foot, in eV", "methods_and_checks": ["Plane-wave PAW in the DFT code. Sites and paths were searched on a learned potential that was corrected to each member's first method, and were converged in every semilocal one, while any hybrid's values are single points. The steps lie only four to six rows apart, and wider terraces weren't tried. That, the slab's thinness and its k-mesh can each move a small value by a large part of itself. A barrier for hopping is the highest saddle on the lowest route that was found from the adatom's lowest site to a copy of it, less that site's energy. Against 5 measured barriers along steps, r²SCAN+rVV10's median error is 35% (0.27 eV), and against 10 measured Ehrlich–Schwoebel barriers it is 0.15 eV (120% of their mean size), with 0.68 eV the worst. PBEsol's are 39% and 136%, and RPBE's 30% and 98%. Always guessing the median measured value would err by 18% and 0.05 eV (44%), so both miss our marks. It was noticed afterwards that one measured descent probably counts from a trap at the step's brink. Counted so, r²SCAN+rVV10's median error falls to 0.10 eV (85%), which still misses. Real steps have kinks, at which descent can be easier."], "members": [{"member": "Mg", "note": "Its own record lists a doubt.", "r²SCAN+rVV10": 0.251, "PBEsol": 0.242, "RPBE": 0.231}, {"member": "Al", "note": "Its own record lists a doubt.", "r²SCAN+rVV10": 0.504, "PBEsol": 0.47, "RPBE": 0.446}, {"member": "Ti", "note": "Its own record lists a doubt.", "r²SCAN+rVV10": 0.467, "PBEsol": 0.469, "RPBE": 0.45}, {"member": "Cr", "note": "Its own record lists a doubt.", "r²SCAN+rVV10": 0.322, "PBEsol": 0.438, "RPBE": 0.338}, {"member": "Mn", "note": "Its own record lists a doubt.", "r²SCAN+rVV10": 0.376, "PBEsol": 0.427, "RPBE": 0.365}, {"member": "Fe", "note": "Its own record lists a doubt.", "r²SCAN+rVV10": 0.513, "PBEsol": 0.504, "RPBE": 0.452}, {"member": "Co", "note": "Its own record lists a doubt.", "r²SCAN+rVV10": 0.414, "PBEsol": 0.591, "RPBE": 0.481}, {"member": "Ni", "note": "Its own record lists a doubt.", "r²SCAN+rVV10": 0.532, "PBEsol": 0.513, "RPBE": 0.439}, {"member": "Cu", "note": "Its own record lists a doubt.", "r²SCAN+rVV10": 0.382, "PBEsol": 0.367, "RPBE": 0.296}, {"member": "Zn", "note": "Its own record lists a doubt.", "r²SCAN+rVV10": 0.372, "PBEsol": 0.348, "RPBE": 0.283}, {"member": "Zr", "note": "Its own record lists a doubt.", "r²SCAN+rVV10": 0.461, "PBEsol": 0.471, "RPBE": 0.453}, {"member": "Nb", "note": "Its own record lists a doubt.", "r²SCAN+rVV10": 0.573, "PBEsol": 0.57, "RPBE": 0.549}, {"member": "Mo", "note": "Its own record lists a doubt.", "r²SCAN+rVV10": 0.656, "PBEsol": 0.649, "RPBE": 0.619}, {"member": "Ru", "note": "Its own record lists a doubt.", "r²SCAN+rVV10": 0.62, "PBEsol": 0.636, "RPBE": 0.58}, {"member": "Rh", "note": "Its own record lists a doubt.", "r²SCAN+rVV10": 0.519, "PBEsol": 0.513, "RPBE": 0.444}, {"member": "Pd", "note": "Its own record lists a doubt.", "r²SCAN+rVV10": 0.337, "PBEsol": 0.341, "RPBE": 0.269}, {"member": "Ag", "note": "Its own record lists a doubt.", "r²SCAN+rVV10": 0.219, "PBEsol": 0.224, "RPBE": 0.17}, {"member": "In", "note": "Its own record lists a doubt.", "r²SCAN+rVV10": 0.304, "PBEsol": 0.291, "RPBE": 0.228}, {"member": "Sn", "note": "Its own record lists a doubt.", "r²SCAN+rVV10": 0.413, "PBEsol": 0.386, "RPBE": 0.336}, {"member": "Sb", "note": "Its own record lists a doubt.", "r²SCAN+rVV10": 0.531, "PBEsol": 0.489, "RPBE": 0.447}, {"member": "Hf", "note": "Its own record lists a doubt.", "r²SCAN+rVV10": 0.513, "PBEsol": 0.517, "RPBE": 0.496}, {"member": "Ta", "note": "Its own record lists a doubt.", "r²SCAN+rVV10": 0.635, "PBEsol": 0.629, "RPBE": 0.608}, {"member": "W", "note": "Its own record lists a doubt.", "r²SCAN+rVV10": 0.752, "PBEsol": 0.733, "RPBE": 0.706}, {"member": "Ir", "note": "Its own record lists a doubt.", "r²SCAN+rVV10": 0.688, "PBEsol": 0.672, "RPBE": 0.595}, {"member": "Pt", "note": "Its own record lists a doubt.", "r²SCAN+rVV10": 0.483, "PBEsol": 0.478, "RPBE": 0.386}, {"member": "Au", "note": "Its own record lists a doubt.", "r²SCAN+rVV10": 0.275, "PBEsol": 0.275, "RPBE": 0.194}, {"member": "Bi", "note": "Its own record lists a doubt.", "r²SCAN+rVV10": 0.441, "PBEsol": 0.409, "RPBE": 0.369}], "agreement": {"margin": 0.02, "all methods": {"on_each_member's_sign": {"agree": 27, "disagree": 0}, "on_each_pair's_order": {"agree": 283, "disagree": 19, "too_close_to_tell": 49}}, "PBEsol against r²SCAN+rVV10": {"on_each_member's_sign": {"agree": 27, "disagree": 0}, "on_each_pair's_order": {"agree": 296, "disagree": 16, "too_close_to_tell": 39}, "mean_difference": 0.00367, "mean_absolute_difference_as_percent_of_the_mean_size": 5.3, "mean_absolute_difference_in_changes_between_members_as_percent_of_their_mean_size": 24.9}, "RPBE against r²SCAN+rVV10": {"on_each_member's_sign": {"agree": 27, "disagree": 0}, "on_each_pair's_order": {"agree": 292, "disagree": 15, "too_close_to_tell": 44}, "mean_difference": -0.049, "mean_absolute_difference_as_percent_of_the_mean_size": 11.9, "mean_absolute_difference_in_changes_between_members_as_percent_of_their_mean_size": 27.3}}}, {"quantity": "Ehrlich–Schwoebel barrier, by a hop, in eV", "methods_and_checks": ["Plane-wave PAW in the DFT code. Sites and paths were searched on a learned potential that was corrected to each member's first method, and were converged in every semilocal one, while any hybrid's values are single points. The steps lie only four to six rows apart, and wider terraces weren't tried. That, the slab's thinness and its k-mesh can each move a small value by a large part of itself. An Ehrlich–Schwoebel barrier is the descent's saddle less that of the terrace's hop. Against 5 measured barriers along steps, r²SCAN+rVV10's median error is 35% (0.27 eV), and against 10 measured Ehrlich–Schwoebel barriers it is 0.15 eV (120% of their mean size), with 0.68 eV the worst. PBEsol's are 39% and 136%, and RPBE's 30% and 98%. Always guessing the median measured value would err by 18% and 0.05 eV (44%), so both miss our marks. It was noticed afterwards that one measured descent probably counts from a trap at the step's brink. Counted so, r²SCAN+rVV10's median error falls to 0.10 eV (85%), which still misses. Real steps have kinks, at which descent can be easier."], "members": [{"member": "Mg", "note": "Its own record lists a doubt.", "r²SCAN+rVV10": 0.551, "PBEsol": 0.524, "RPBE": 0.444}, {"member": "Al", "note": "Its own record lists a doubt.", "r²SCAN+rVV10": 0.697, "PBEsol": 0.663, "RPBE": 0.591}, {"member": "Ti", "note": "Its own record lists a doubt.", "r²SCAN+rVV10": 1.303, "PBEsol": 1.298, "RPBE": 1.242}, {"member": "Cr", "note": "Its own record lists a doubt.", "r²SCAN+rVV10": 0.649, "PBEsol": 0.755, "RPBE": 0.579}, {"member": "Mn", "note": "Its own record lists a doubt.", "r²SCAN+rVV10": 0.712, "PBEsol": 0.767, "RPBE": 0.633}, {"member": "Fe", "note": "Its own record lists a doubt.", "r²SCAN+rVV10": 0.84, "PBEsol": 0.811, "RPBE": 0.693}, {"member": "Co", "note": "Its own record lists a doubt.", "r²SCAN+rVV10": 0.675, "PBEsol": 0.779, "RPBE": 0.614}, {"member": "Ni", "note": "Its own record lists a doubt.", "r²SCAN+rVV10": 0.596, "PBEsol": 0.568, "RPBE": 0.45}, {"member": "Cu", "note": "Its own record lists a doubt.", "r²SCAN+rVV10": 0.415, "PBEsol": 0.395, "RPBE": 0.288}, {"member": "Zn", "note": "Its own record lists a doubt.", "r²SCAN+rVV10": 0.337, "PBEsol": 0.32, "RPBE": 0.207}, {"member": "Zr", "note": "Its own record lists a doubt.", "r²SCAN+rVV10": 1.566, "PBEsol": 1.472, "RPBE": 1.414}, {"member": "Nb", "note": "Its own record lists a doubt.", "r²SCAN+rVV10": 1.533, "PBEsol": 1.445, "RPBE": 1.371}, {"member": "Mo", "note": "Its own record lists a doubt.", "r²SCAN+rVV10": 1.417, "PBEsol": 1.348, "RPBE": 1.245}, {"member": "Ru", "note": "Its own record lists a doubt.", "r²SCAN+rVV10": 0.937, "PBEsol": 0.97, "RPBE": 0.813}, {"member": "Rh", "note": "Its own record lists a doubt.", "r²SCAN+rVV10": 0.721, "PBEsol": 0.702, "RPBE": 0.566}, {"member": "Pd", "note": "Its own record lists a doubt.", "r²SCAN+rVV10": 0.497, "PBEsol": 0.496, "RPBE": 0.37}, {"member": "Ag", "note": "Its own record lists a doubt.", "r²SCAN+rVV10": 0.361, "PBEsol": 0.343, "RPBE": 0.236}, {"member": "In", "note": "Its own record lists a doubt.", "r²SCAN+rVV10": 0.464, "PBEsol": 0.452, "RPBE": 0.355}, {"member": "Sn", "note": "Its own record lists a doubt.", "r²SCAN+rVV10": 0.655, "PBEsol": 0.644, "RPBE": 0.554}, {"member": "Sb", "note": "Its own record lists a doubt.", "r²SCAN+rVV10": 0.533, "PBEsol": 0.547, "RPBE": 0.441}, {"member": "Hf", "note": "Its own record lists a doubt.", "r²SCAN+rVV10": 1.567, "PBEsol": 1.445, "RPBE": 1.373}, {"member": "Ta", "note": "Its own record lists a doubt.", "r²SCAN+rVV10": 1.646, "PBEsol": 1.545, "RPBE": 1.463}, {"member": "W", "note": "Its own record lists a doubt.", "r²SCAN+rVV10": 1.619, "PBEsol": 1.526, "RPBE": 1.413}, {"member": "Ir", "note": "Its own record lists a doubt.", "r²SCAN+rVV10": 0.64, "PBEsol": 0.628, "RPBE": 0.459}, {"member": "Pt", "note": "Its own record lists a doubt.", "r²SCAN+rVV10": 0.274, "PBEsol": 0.297, "RPBE": 0.151}, {"member": "Au", "note": "Its own record lists a doubt.", "r²SCAN+rVV10": 0.121, "PBEsol": 0.14, "RPBE": 0.042}, {"member": "Bi", "note": "Its own record lists a doubt.", "r²SCAN+rVV10": 0.556, "PBEsol": 0.568, "RPBE": 0.461}], "agreement": {"margin": 0.02, "all methods": {"on_each_member's_sign": {"agree": 27, "disagree": 0}, "on_each_pair's_order": {"agree": 320, "disagree": 5, "too_close_to_tell": 26}}, "PBEsol against r²SCAN+rVV10": {"on_each_member's_sign": {"agree": 27, "disagree": 0}, "on_each_pair's_order": {"agree": 332, "disagree": 4, "too_close_to_tell": 15}, "mean_difference": -0.0161, "mean_absolute_difference_as_percent_of_the_mean_size": 5.3, "mean_absolute_difference_in_changes_between_members_as_percent_of_their_mean_size": 12.1}, "RPBE against r²SCAN+rVV10": {"on_each_member's_sign": {"agree": 27, "disagree": 0}, "on_each_pair's_order": {"agree": 323, "disagree": 3, "too_close_to_tell": 25}, "mean_difference": -0.126, "mean_absolute_difference_as_percent_of_the_mean_size": 15.6, "mean_absolute_difference_in_changes_between_members_as_percent_of_their_mean_size": 9.2}}}, {"quantity": "energy at the step's foot, from the terrace, in eV", "methods_and_checks": ["Plane-wave PAW in the DFT code. Sites and paths were searched on a learned potential that was corrected to each member's first method, and were converged in every semilocal one, while any hybrid's values are single points. The steps lie only four to six rows apart, and wider terraces weren't tried. That, the slab's thinness and its k-mesh can each move a small value by a large part of itself. It is negative where the step's foot binds the adatom more strongly than the terrace does. It wasn't checked against measurements."], "members": [{"member": "Mg", "note": "Its own record lists a doubt.", "r²SCAN+rVV10": -0.647, "PBEsol": -0.643, "RPBE": -0.574}, {"member": "Al", "note": "Its own record lists a doubt.", "r²SCAN+rVV10": -0.849, "PBEsol": -0.856, "RPBE": -0.752}, {"member": "Ti", "note": "Its own record lists a doubt.", "r²SCAN+rVV10": -0.73, "PBEsol": -0.868, "RPBE": -0.718}, {"member": "Cr", "note": "Its own record lists a doubt.", "r²SCAN+rVV10": -0.589, "PBEsol": -0.581, "RPBE": -0.504}, {"member": "Mn", "note": "Its own record lists a doubt.", "r²SCAN+rVV10": -0.666, "PBEsol": -0.707, "RPBE": -0.57}, {"member": "Fe", "note": "Its own record lists a doubt.", "r²SCAN+rVV10": -0.621, "PBEsol": -0.542, "RPBE": -0.466}, {"member": "Co", "note": "Its own record lists a doubt.", "r²SCAN+rVV10": -0.547, "PBEsol": -0.469, "RPBE": -0.357}, {"member": "Ni", "note": "Its own record lists a doubt.", "r²SCAN+rVV10": -0.542, "PBEsol": -0.542, "RPBE": -0.405}, {"member": "Cu", "note": "Its own record lists a doubt.", "r²SCAN+rVV10": -0.609, "PBEsol": -0.595, "RPBE": -0.452}, {"member": "Zn", "note": "Its own record lists a doubt.", "r²SCAN+rVV10": -0.676, "PBEsol": -0.656, "RPBE": -0.517}, {"member": "Zr", "note": "Its own record lists a doubt.", "r²SCAN+rVV10": -0.988, "PBEsol": -1.043, "RPBE": -0.899}, {"member": "Nb", "note": "Its own record lists a doubt.", "r²SCAN+rVV10": -0.857, "PBEsol": -0.885, "RPBE": -0.721}, {"member": "Mo", "note": "Its own record lists a doubt.", "r²SCAN+rVV10": -0.592, "PBEsol": -0.64, "RPBE": -0.465}, {"member": "Ru", "note": "Its own record lists a doubt.", "r²SCAN+rVV10": -0.272, "PBEsol": -0.336, "RPBE": -0.161}, {"member": "Rh", "note": "Its own record lists a doubt.", "r²SCAN+rVV10": -0.293, "PBEsol": -0.353, "RPBE": -0.182}, {"member": "Pd", "note": "Its own record lists a doubt.", "r²SCAN+rVV10": -0.387, "PBEsol": -0.424, "RPBE": -0.259}, {"member": "Ag", "note": "Its own record lists a doubt.", "r²SCAN+rVV10": -0.467, "PBEsol": -0.475, "RPBE": -0.31}, {"member": "In", "note": "Its own record lists a doubt.", "r²SCAN+rVV10": -0.776, "PBEsol": -0.757, "RPBE": -0.588}, {"member": "Sn", "note": "Its own record lists a doubt.", "r²SCAN+rVV10": -0.751, "PBEsol": -0.748, "RPBE": -0.591}, {"member": "Sb", "note": "Its own record lists a doubt.", "r²SCAN+rVV10": -0.504, "PBEsol": -0.523, "RPBE": -0.372}, {"member": "Hf", "note": "Its own record lists a doubt.", "r²SCAN+rVV10": -1.068, "PBEsol": -1.072, "RPBE": -0.93}, {"member": "Ta", "note": "Its own record lists a doubt.", "r²SCAN+rVV10": -0.949, "PBEsol": -0.957, "RPBE": -0.791}, {"member": "W", "note": "Its own record lists a doubt.", "r²SCAN+rVV10": -0.701, "PBEsol": -0.735, "RPBE": -0.552}, {"member": "Ir", "note": "Its own record lists a doubt.", "r²SCAN+rVV10": -0.36, "PBEsol": -0.419, "RPBE": -0.218}, {"member": "Pt", "note": "Its own record lists a doubt.", "r²SCAN+rVV10": -0.422, "PBEsol": -0.47, "RPBE": -0.267}, {"member": "Au", "note": "Its own record lists a doubt.", "r²SCAN+rVV10": -0.464, "PBEsol": -0.49, "RPBE": -0.272}, {"member": "Bi", "note": "Its own record lists a doubt.", "r²SCAN+rVV10": -0.474, "PBEsol": -0.492, "RPBE": -0.346}], "agreement": {"margin": 0.02, "all methods": {"on_each_member's_sign": {"agree": 27, "disagree": 0}, "on_each_pair's_order": {"agree": 309, "disagree": 11, "too_close_to_tell": 31}}, "PBEsol against r²SCAN+rVV10": {"on_each_member's_sign": {"agree": 27, "disagree": 0}, "on_each_pair's_order": {"agree": 317, "disagree": 7, "too_close_to_tell": 27}, "mean_difference": -0.0177, "mean_absolute_difference_as_percent_of_the_mean_size": 5.5, "mean_absolute_difference_in_changes_between_members_as_percent_of_their_mean_size": 19.9}, "RPBE against r²SCAN+rVV10": {"on_each_member's_sign": {"agree": 27, "disagree": 0}, "on_each_pair's_order": {"agree": 322, "disagree": 5, "too_close_to_tell": 24}, "mean_difference": 0.132, "mean_absolute_difference_as_percent_of_the_mean_size": 21.2, "mean_absolute_difference_in_changes_between_members_as_percent_of_their_mean_size": 18.1}}}, {"quantity": "adsorption energy at the step's foot, in eV", "methods_and_checks": ["Plane-wave PAW in the DFT code. Sites and paths were searched on a learned potential that was corrected to each member's first method, and were converged in every semilocal one, while any hybrid's values are single points. The steps lie only four to six rows apart, and wider terraces weren't tried. That, the slab's thinness and its k-mesh can each move a small value by a large part of itself. An adsorption energy is from the clean slab and the free atom, and is negative where the atom binds. Against 26 measured adsorption energies of metal atoms, nearly all on metals, r²SCAN+rVV10's median error is 26% (0.53 eV; always guessing the measured median gives 15%), and it binds too strongly in 21. That misses our mark of 10%."], "members": [{"member": "Mg", "note": "Its own record lists a doubt.", "r²SCAN+rVV10": -2.878, "PBEsol": -2.776, "RPBE": -2.183}, {"member": "Al", "note": "Its own record lists a doubt.", "r²SCAN+rVV10": -5.025, "PBEsol": -5.025, "RPBE": -4.246}, {"member": "Ti", "note": "Its own record lists a doubt.", "r²SCAN+rVV10": -5.506, "PBEsol": -6.459, "RPBE": -5.34}, {"member": "Cr", "note": "Its own record lists a doubt.", "r²SCAN+rVV10": -3.563, "PBEsol": -4.034, "RPBE": -3.147}, {"member": "Mn", "note": "Its own record lists a doubt.", "r²SCAN+rVV10": -3.914, "PBEsol": -4.35, "RPBE": -3.36}, {"member": "Fe", "note": "Its own record lists a doubt.", "r²SCAN+rVV10": -4.789, "PBEsol": -5.402, "RPBE": -4.19}, {"member": "Co", "note": "Its own record lists a doubt.", "r²SCAN+rVV10": -4.737, "PBEsol": -5.671, "RPBE": -4.276}, {"member": "Ni", "note": "Its own record lists a doubt.", "r²SCAN+rVV10": -4.984, "PBEsol": -5.714, "RPBE": -4.467}, {"member": "Cu", "note": "Its own record lists a doubt.", "r²SCAN+rVV10": -4.301, "PBEsol": -4.28, "RPBE": -3.341}, {"member": "Zn", "note": "Its own record lists a doubt.", "r²SCAN+rVV10": -2.521, "PBEsol": -2.413, "RPBE": -1.581}, {"member": "Zr", "note": "Its own record lists a doubt.", "r²SCAN+rVV10": -6.875, "PBEsol": -7.68, "RPBE": -6.419}, {"member": "Nb", "note": "Its own record lists a doubt.", "r²SCAN+rVV10": -6.794, "PBEsol": -7.681, "RPBE": -6.372}, {"member": "Mo", "note": "Its own record lists a doubt.", "r²SCAN+rVV10": -5.396, "PBEsol": -6.529, "RPBE": -5.14}, {"member": "Ru", "note": "Its own record lists a doubt.", "r²SCAN+rVV10": -6.469, "PBEsol": -7.53, "RPBE": -5.925}, {"member": "Rh", "note": "Its own record lists a doubt.", "r²SCAN+rVV10": -6.272, "PBEsol": -7.133, "RPBE": -5.621}, {"member": "Pd", "note": "Its own record lists a doubt.", "r²SCAN+rVV10": -5.168, "PBEsol": -5.216, "RPBE": -4.001}, {"member": "Ag", "note": "Its own record lists a doubt.", "r²SCAN+rVV10": -3.472, "PBEsol": -3.457, "RPBE": -2.506}, {"member": "In", "note": "Its own record lists a doubt.", "r²SCAN+rVV10": -4.091, "PBEsol": -4.071, "RPBE": -3.13}, {"member": "Sn", "note": "Its own record lists a doubt.", "r²SCAN+rVV10": -5.432, "PBEsol": -5.484, "RPBE": -4.476}, {"member": "Sb", "note": "Its own record lists a doubt.", "r²SCAN+rVV10": -5.422, "PBEsol": -5.581, "RPBE": -4.533}, {"member": "Hf", "note": "Its own record lists a doubt.", "r²SCAN+rVV10": -7.275, "PBEsol": -7.7, "RPBE": -6.403}, {"member": "Ta", "note": "Its own record lists a doubt.", "r²SCAN+rVV10": -7.953, "PBEsol": -8.618, "RPBE": -7.151}, {"member": "W", "note": "Its own record lists a doubt.", "r²SCAN+rVV10": -7.143, "PBEsol": -8.03, "RPBE": -6.599}, {"member": "Ir", "note": "Its own record lists a doubt.", "r²SCAN+rVV10": -7.765, "PBEsol": -8.537, "RPBE": -6.894}, {"member": "Pt", "note": "Its own record lists a doubt.", "r²SCAN+rVV10": -7.06, "PBEsol": -7.334, "RPBE": -5.929}, {"member": "Au", "note": "Its own record lists a doubt.", "r²SCAN+rVV10": -4.55, "PBEsol": -4.506, "RPBE": -3.374}, {"member": "Bi", "note": "Its own record lists a doubt.", "r²SCAN+rVV10": -4.913, "PBEsol": -5.16, "RPBE": -4.125}], "agreement": {"margin": 0.02, "all methods": {"on_each_member's_sign": {"agree": 27, "disagree": 0}, "on_each_pair's_order": {"agree": 320, "disagree": 25, "too_close_to_tell": 6}}, "PBEsol against r²SCAN+rVV10": {"on_each_member's_sign": {"agree": 27, "disagree": 0}, "on_each_pair's_order": {"agree": 324, "disagree": 23, "too_close_to_tell": 4}, "mean_difference": -0.448, "mean_absolute_difference_as_percent_of_the_mean_size": 8.8, "mean_absolute_difference_in_changes_between_members_as_percent_of_their_mean_size": 28.2}, "RPBE against r²SCAN+rVV10": {"on_each_member's_sign": {"agree": 27, "disagree": 0}, "on_each_pair's_order": {"agree": 328, "disagree": 16, "too_close_to_tell": 7}, "mean_difference": 0.724, "mean_absolute_difference_as_percent_of_the_mean_size": 13.5, "mean_absolute_difference_in_changes_between_members_as_percent_of_their_mean_size": 18.5}}}, {"quantity": "Ehrlich–Schwoebel barrier, by exchange, in eV", "methods_and_checks": ["Plane-wave PAW in the DFT code. Sites and paths were searched on a learned potential that was corrected to each member's first method, and were converged in every semilocal one, while any hybrid's values are single points. The steps lie only four to six rows apart, and wider terraces weren't tried. That, the slab's thinness and its k-mesh can each move a small value by a large part of itself. An Ehrlich–Schwoebel barrier is the descent's saddle less that of the terrace's hop. Against 5 measured barriers along steps, r²SCAN+rVV10's median error is 35% (0.27 eV), and against 10 measured Ehrlich–Schwoebel barriers it is 0.15 eV (120% of their mean size), with 0.68 eV the worst. PBEsol's are 39% and 136%, and RPBE's 30% and 98%. Always guessing the median measured value would err by 18% and 0.05 eV (44%), so both miss our marks. It was noticed afterwards that one measured descent probably counts from a trap at the step's brink. Counted so, r²SCAN+rVV10's median error falls to 0.10 eV (85%), which still misses. Real steps have kinks, at which descent can be easier."], "members": [{"member": "Al", "note": "Its own record lists a doubt.", "r²SCAN+rVV10": 0.77, "PBEsol": 0.744, "RPBE": 0.703}, {"member": "Ti", "note": "Its own record lists a doubt.", "r²SCAN+rVV10": 0.941, "PBEsol": 0.772, "RPBE": 0.81}, {"member": "Mn", "note": "Its own record lists a doubt.", "r²SCAN+rVV10": 1.128, "PBEsol": 0.7, "RPBE": 0.933}, {"member": "Fe", "note": "Its own record lists a doubt.", "r²SCAN+rVV10": 0.796, "PBEsol": 0.525, "RPBE": 0.668}, {"member": "Co", "note": "Its own record lists a doubt.", "r²SCAN+rVV10": 0.739, "PBEsol": 0.556, "RPBE": 0.652}, {"member": "Ni", "note": "Its own record lists a doubt.", "r²SCAN+rVV10": 0.713, "PBEsol": 0.639, "RPBE": 0.704}, {"member": "Cu", "note": "Its own record lists a doubt.", "r²SCAN+rVV10": 0.903, "PBEsol": 0.844, "RPBE": 0.903}, {"member": "Zr", "note": "Its own record lists a doubt.", "r²SCAN+rVV10": 1.071, "PBEsol": 0.942, "RPBE": 0.956}, {"member": "Nb", "note": "Its own record lists a doubt.", "r²SCAN+rVV10": 0.684, "PBEsol": 0.546, "RPBE": 0.623}, {"member": "Mo", "note": "Its own record lists a doubt.", "r²SCAN+rVV10": 0.538, "PBEsol": 0.4, "RPBE": 0.5}, {"member": "Ru", "note": "Its own record lists a doubt.", "r²SCAN+rVV10": 0.585, "PBEsol": 0.499, "RPBE": 0.576}, {"member": "Rh", "note": "Its own record lists a doubt.", "r²SCAN+rVV10": 0.595, "PBEsol": 0.485, "RPBE": 0.566}, {"member": "Pd", "note": "Its own record lists a doubt.", "r²SCAN+rVV10": 0.782, "PBEsol": 0.716, "RPBE": 0.786}, {"member": "In", "note": "Its own record lists a doubt.", "r²SCAN+rVV10": 1.005, "PBEsol": 0.984, "RPBE": 1.037}, {"member": "Sn", "note": "Its own record lists a doubt.", "r²SCAN+rVV10": 0.833, "PBEsol": 0.801, "RPBE": 0.81}, {"member": "Sb", "note": "Its own record lists a doubt.", "r²SCAN+rVV10": 0.678, "PBEsol": 0.644, "RPBE": 0.645}, {"member": "Hf", "note": "Its own record lists a doubt.", "r²SCAN+rVV10": 0.991, "PBEsol": 0.895, "RPBE": 0.913}, {"member": "Ta", "note": "Its own record lists a doubt.", "r²SCAN+rVV10": 0.577, "PBEsol": 0.471, "RPBE": 0.548}, {"member": "W", "note": "Its own record lists a doubt.", "r²SCAN+rVV10": 0.389, "PBEsol": 0.273, "RPBE": 0.371}, {"member": "Ir", "note": "Its own record lists a doubt.", "r²SCAN+rVV10": 0.344, "PBEsol": 0.236, "RPBE": 0.329}, {"member": "Pt", "note": "Its own record lists a doubt.", "r²SCAN+rVV10": 0.424, "PBEsol": 0.365, "RPBE": 0.477}, {"member": "Bi", "note": "Its own record lists a doubt.", "r²SCAN+rVV10": 0.794, "PBEsol": 0.774, "RPBE": 0.749}], "agreement": {"margin": 0.02, "all methods": {"on_each_member's_sign": {"agree": 22, "disagree": 0}, "on_each_pair's_order": {"agree": 198, "disagree": 20, "too_close_to_tell": 13}}, "PBEsol against r²SCAN+rVV10": {"on_each_member's_sign": {"agree": 22, "disagree": 0}, "on_each_pair's_order": {"agree": 200, "disagree": 18, "too_close_to_tell": 13}, "mean_difference": -0.112, "mean_absolute_difference_as_percent_of_the_mean_size": 15.2, "mean_absolute_difference_in_changes_between_members_as_percent_of_their_mean_size": 37.0}, "RPBE against r²SCAN+rVV10": {"on_each_member's_sign": {"agree": 22, "disagree": 0}, "on_each_pair's_order": {"agree": 209, "disagree": 7, "too_close_to_tell": 15}, "mean_difference": -0.0464, "mean_absolute_difference_as_percent_of_the_mean_size": 7.4, "mean_absolute_difference_in_changes_between_members_as_percent_of_their_mean_size": 25.8}}}]}